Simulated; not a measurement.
{"film": "amorphous Ga–Zn oxide (Ga:Zn = 1:1)", "defect": "a proton", "series": "Protons in whole cells of amorphous In–Ga–Zn oxides, from film to film", "method": "Plane-wave PAW DFT in our DFT code, at the one k-point (¼, ¼, ¼) and at the film's own fixed lattice. r²SCAN found the structures, with the middle of a smooth cutoff at 330 eV in the searches and then at 540 eV. HSE06, DD-PBE0 and HISS are single points at those structures, at 510 eV. DD-PBE0 has 1/ε∞ = 0.306 of exact exchange, by the film's calculated ε∞, and HISS is a double range-separated hybrid. An even number of electrons was relaxed without spin, and then tested for a lower magnetic state in r²SCAN, but not in the hybrids. \"HSE06, relaxed\" has each structure converged again in HSE06. The search alone was at the k-point (½, ½, ½). A site is named by the metals about its O in the perfect film. The proton was relaxed from three starts on every O, and from more on the lower ones, with no anneal of the film. The hydride was relaxed in holes throughout the cell, and again about the lowest. A minimum or a hop wasn't kept if its atoms that move over 0.5 Å are 20 or more, and form a chain across the cell, and so join their own images. A glass can relax for good when it's disturbed. So at low or limiting minima the defect was undone and the film relaxed, and any gain of over 0.05 eV was added back there, and at each minimum that is nearer to that film than to the first. That test can miss a gain, so a low site may still owe some of its depth to one. It can also find a gain that a form hadn't taken, which puts that form too high. At −1, H was also searched throughout the cell as a hydroxyl beside two electrons that metals trap, mostly by drawing two metals together as the O between them made way. That search was at (¼, ¼, ¼), and passed over any form whose undoing left the glass itself lower. Each such form has its own correction for images. It had no hops, so how fast it arises is unknown. The table's energies are r²SCAN single points at 540 eV on the search's structures. An O's lowest minimum may also be one that the search for hops came upon, and the low sites were searched hardest. The cell's lowest were relaxed again at 540 eV. A linear fit of ours, of the hybrids' energies to interatomic distances, then picked any further minima of charge +1 that a hybrid might put under the lowest, and up to three of those were converged too. One was passed over if it lay in another relaxed film, or if its own or a neighbour's undoing showed a gain in r²SCAN, or by that fit one of over half its depth in a hybrid. No value is the fit's. A formation energy has the Fermi level at the same method's conduction edge, with the atoms at rest, counts O from ½O₂ and H from ½H₂, and has Kumagai and Oba's correction for a charge's images, as the mean over the cell's converged structures at that charge. The level is the Fermi level at which the lowest forms that were found at the two charges tie, wherever they lie in the cell. It's counted from that edge, so one in the gap is negative. Lengths, charges and harmonic wavenumbers are r²SCAN's. In, Ga and Zn count as bonded to O within 2.65, 2.35 and 2.5 Å, and to H within 2.45, 2.2 and 2.25. A bond to O is broken or made if it passes that by 0.15 Å on both sides.", "film's_making": "The film is modelled by 8 cubic, periodic and stoichiometric cells of 162 atoms, with no surface and no hydrogen of their own. A learned potential cooled each from a melt, at 10 K/ps from 1,900 to 700 K, at no pressure. r²SCAN relaxed the cells to zero pressure, though a cube keeps a shear stress of about 1 GPa, and aged them: it put a vacancy (neutral, and +2) or a proton at each O, or a hydride beside each metal atom, relaxed, undid that and relaxed again, and kept any form that was over 0.04 eV lower with no O–O or metal–metal bond. A wider search can still find lower ones. A sputtered or ALD film isn't made so, and its structure may differ.", "known_errors": "In six cells of different compositions, r²SCAN's search for the proton went on with more starts at every O and about 70% more hops, which lowered the lowest site in one, by 0.06 eV. An anneal by a learned potential, of 32 ps at up to 900 K, then led to a deeper site in two, by 0.12 and 0.18 eV (9 and 15% of the long-range barrier), or in all six, by up to 0.5, if changes that span the cell count. None of those cells was of lowered density. Some of a site's depth in a hybrid may be a gain of the film's that r²SCAN lacks. The remaining tests were of defects at single sites in such films. Forms in five compositions were relaxed again in cells eight times as large, in r²SCAN at the lower cutoff and with no new search. Some bare vacancies then gave their electrons to the band, and fell by 0.4 to 1.5 eV (30% of r²SCAN's gap or more), so the small cell can hold forms that a film wouldn't. They were all three neutral ones whose filled level lay within 0.3 eV of the conduction edge, three of 13 from there to 0.7, and seven of nine at +1 within 0.6, but none of 13 deeper forms. With electrons kept at the defect, 39 levels moved by 0.05 eV (root mean square; 4% of that gap), and 81 formation energies by 0.06, but 20 others, in which more than five atoms move over 0.5 Å, by 0.18 (15%). At the same structures, 16 r²SCAN levels differed in VASP by 0.04 eV, and 40 formation energies by 0.07 (root mean squares; 3 and 5% of the gap). From each method's conduction edge, 29 levels lay on average 0.57 eV higher in r²SCAN than in the RPA with G₀W₀'s edge, and 0.40 higher in HSE06 (19 and 14% of G₀W₀'s gap). DD-PBE0's and HISS's differed from the RPA's by 2 and 5% of it (root mean squares), though their gaps are 17% wider. Those tests were made before the hydroxyl was searched at −1. With about twice the starts its energy stayed within 0.05 eV at 17 of 24 sites, fell at six, by up to 0.3 eV (about 25% of r²SCAN's gap), and rose at one, by 0.4. A site then also starts from the whole cell's other minima, which lowered about one in eight, by a median of 0.3 eV and up to 1.2. Others may be missed by as much. In cells eight times as large, 20 forms with two electrons trapped beside one H were relaxed again too. Five of the nine whose filled level lay over r²SCAN's conduction edge or within 0.3 eV of it gave them to the band, but none of 11 deeper ones. With their electrons kept, their levels moved by 0.05 eV (root mean square; 3% of r²SCAN's gap). With the hydroxyl, 13 r²SCAN levels differed in VASP by 0.02 eV (2% of the gap), and 11 lay on average 0.57 eV over the RPA's, HSE06's 0.36 over, DD-PBE0's 0.04 under and HISS's 0.06 over (19, 12, 1 and 2% of G₀W₀'s gap). The correction for images puts its whole charge at the H, which by a model of two point charges lowers its level by about 0.02 eV.", "lab_check": "We found no measured thermodynamic level or formation energy of this defect in an amorphous film, so those and their trends with composition are unchecked. r²SCAN and HSE06 make H a shallow donor in crystalline ZnO, In₂O₃ and β-Ga₂O₃, as H or muonium is observed to be, while DD-PBE0 and HISS put its (+1/−1) level 0.3 eV under β-Ga₂O₃'s conduction edge. In dense amorphous InGaZnO₄ each method makes the lowest H⁺ stabler than the lowest H⁻ up to the conduction edge, in all eight cells, and in HSE06 no neutral atom was stable at any of 58 sites, as measured carriers and muons imply. A hydroxyl beside two trapped electrons, which was searched after that check, is stabler than the cell's lowest H⁺ at the edge in one of them in DD-PBE0 and HISS, and in none in r²SCAN or HSE06. With no bar set, H⁻'s filled level there (at the 50 or so sites where it stood out from the valence band) was on average 27% shallower in HSE06 than a measured state that grows with H but may be OH's, and 3 to 6% deeper in HISS and DD-PBE0. Five of hydrogen's harmonic wavenumbers in crystalline ZnO and In₂O₃ were 5.3% from measured ones in r²SCAN (root mean square, with the stretches' anharmonicity taken out), which just misses our bar of 5%. HSE06's gap of amorphous InGaZnO₄ is 21% under measured ones, and DD-PBE0's and HISS's are 8 to 9% over.", "cell": {"name": "cell 6", "atoms": "Ga36 Zn36 O90", "side_Å": 12.66, "film's_density_g/cm³": 5.17, "defects_per_cm³": "5e+20"}, "table_in_r²SCAN": {"columns": "the O and its metals; and at its lowest minimum, H's distances to that O and to the next in Å, the furthest move of an atom of the film in Å, and the energy. Energies are in eV, over the table's lowest.", "rows": ["72 GaZn3 0.990 1.77 1.3 0.67", "73 Ga2Zn 0.972 2.61 0.7 1.15", "74 Ga3 1.006 1.75 0.4 1.17", "75 GaZn2 0.972 2.28 0.8 0.99", "76 GaZn2 0.989 1.92 0.9 0.76", "77 GaZn2 0.975 2.33 0.4 0.58", "78 Ga3 0.975 2.34 0.7 0.97", "79 GaZn2 1.007 1.65 0.2 0.44", "80 Ga2Zn 0.991 1.77 1.0 0.72", "81 Ga2Zn 0.977 1.98 1.0 0.54", "82 GaZn2 0.993 1.67 1.1 0.50", "83 Ga2Zn 0.971 2.69 0.9 0.26", "84 Ga2Zn 0.981 1.81 0.4 0.55", "85 Ga2Zn 0.970 2.29 0.3 0.70", "86 Zn3 1.002 1.62 0.6 0.00", "87 GaZn2 0.973 2.26 1.0 0.68", "88 Ga2Zn 0.976 2.33 0.9 0.63", "90 Ga2Zn2 1.006 1.73 0.7 1.80", "91 GaZn2 0.981 1.74 1.2 0.33", "92 GaZn2 0.981 2.05 0.3 0.62", "93 Ga2Zn 0.982 1.84 0.5 0.79", "94 GaZn3 1.043 1.45 0.8 0.38", "95 Ga2Zn 1.026 1.56 0.9 0.97", "96 Ga3 0.977 2.18 0.3 1.64", "97 GaZn2 1.018 1.65 1.4 0.84", "98 GaZn2 0.971 2.17 0.8 0.31", "99 Ga2Zn 1.016 1.53 0.7 1.17", "100 GaZn2 1.014 1.65 0.8 0.81", "101 Ga2Zn 0.981 2.29 0.6 1.19", "102 Ga2Zn 1.005 1.65 0.6 0.99", "103 Ga3 1.030 1.56 0.4 1.34", "104 Ga2Zn 1.012 1.51 0.6 0.81", "105 Ga2Zn 0.977 2.46 0.2 1.23", "106 Ga2Zn 1.012 1.62 0.2 0.84", "107 Ga2Zn 0.975 2.43 0.3 1.28", "108 GaZn2 0.982 1.84 1.1 0.35", "110 Ga3 1.013 1.57 1.0 0.31", "111 GaZn3 1.028 1.53 0.9 0.80", "112 Ga2Zn 1.012 1.55 1.2 0.49", "113 Ga2Zn 0.980 2.20 0.3 0.81", "114 GaZn3 0.991 1.75 0.9 0.86", "115 Ga2Zn2 0.987 1.93 0.6 2.04", "116 Ga2Zn 0.970 2.42 0.6 0.06", "117 GaZn3 0.984 1.95 1.2 0.44", "118 Ga2Zn 0.994 1.77 0.5 0.23", "119 Ga3 1.016 1.65 0.4 0.75", "120 GaZn2 0.995 1.67 0.4 0.41", "121 GaZn2 1.027 1.57 0.2 0.26", "122 GaZn2 0.993 1.91 0.9 0.83", "123 GaZn2 1.040 1.50 0.3 0.49", "124 Ga2Zn 0.975 2.22 0.3 1.43", "125 Ga2Zn 0.974 2.43 0.7 1.47", "126 GaZn2 0.977 1.98 0.2 0.57", "127 Zn4 1.081 1.36 1.3 1.25", "128 Ga2Zn2 0.996 1.98 0.8 1.46", "129 Ga2Zn 1.005 1.53 0.7 0.75", "130 Ga2Zn2 1.014 1.67 0.5 1.39", "131 GaZn3 0.987 1.91 1.1 0.85", "132 Ga2Zn2 0.984 1.82 0.9 1.20", "133 Ga3Zn 0.992 1.65 0.7 0.40", "134 GaZn2 1.016 1.67 0.4 0.40", "135 GaZn3 0.994 1.86 0.7 1.36", "136 Ga2Zn 0.998 1.72 1.1 1.10", "137 GaZn2 0.987 1.84 0.5 0.36", "138 GaZn3 1.054 1.48 1.1 0.63", "139 Ga2Zn 0.967 2.47 0.2 0.84", "140 Ga2Zn 1.009 1.71 0.3 1.16", "141 GaZn3 1.004 1.64 0.6 0.85", "142 GaZn2 0.976 2.33 0.4 0.88", "143 Ga2Zn 0.990 1.80 0.9 0.86", "144 Ga2Zn 1.023 1.56 0.2 0.21", "145 GaZn3 0.976 2.21 0.9 1.03", "146 GaZn3 0.995 1.77 0.8 1.33", "147 Ga2Zn 0.995 1.81 0.7 0.85", "148 Ga3 0.982 1.96 1.3 0.32", "149 Ga3Zn 1.016 1.50 0.9 1.10", "150 Ga2Zn 0.983 1.83 0.9 0.84", "151 GaZn3 0.980 1.94 0.6 1.17", "152 Ga2Zn 1.031 1.56 0.6 0.50", "153 GaZn2 0.978 2.05 0.7 0.82", "154 GaZn3 0.971 2.56 1.0 1.13", "155 Ga2Zn 0.985 2.00 0.3 1.25", "156 GaZn2 0.968 2.22 0.3 0.60", "158 Zn4 0.969 1.90 0.8 0.41", "159 Ga2Zn 0.995 1.81 0.3 0.70", "160 GaZn3 0.971 2.50 1.2 0.89", "161 GaZn3 0.967 2.59 0.8 1.03"], "mean_eV": 0.82, "standard_deviation_eV": 0.4, "mean_by_metals_eV": {"GaZn2": "0.58 at 22 sites", "Ga2Zn": "0.83 at 33 sites", "GaZn3": "0.90 at 15 sites", "Ga3": "0.93 at 7 sites", "Ga2Zn2": "1.58 at 5 sites"}}, "O_on_which_no_minimum_was_kept": {"Ga3": 2, "Ga2Zn": 1}, "cell's_gap_eV": {"r²SCAN": 1.76, "HSE06": 2.97, "DD-PBE0": 4.23, "HISS": 3.91, "HSE06, relaxed": 2.98}, "lowest_at_charge_+1": [{"site": "O 86 (Zn3)", "its_metals_in_the_perfect_film_(and_how_many_O_each_has)": "Zn at 1.90 Å (4 O), Zn at 1.91 Å (4 O), Zn at 1.93 Å (4 O)", "hydrogen_is": "a hydroxyl", "hydrogen": [{"nearest_O_Å": 1.002, "next_O_Å": 1.62, "between_those_O_Å": 2.62, "nearest_O's_metals": "Zn at 1.98 Å (4 O), Zn at 2.02 Å (4 O), Zn at 2.06 Å (4 O)", "Bader_charge_e": 0.61}], "H's_wavenumbers_cm⁻¹": [2947, 1208, 1095], "film's_change": {"furthest_move": "O by 0.61 Å", "move_over_0.5_Å": "1 O"}, "atoms_within_3.5_Å_xyz": "H 0.00 0.00 0.00; O 0.56 -0.64 -0.53; O -0.75 1.11 0.91; Zn 0.70 2.25 0.52; Zn 0.54 -2.29 0.63; Zn 2.34 0.39 -0.61; Zn -0.14 -0.55 -2.39; Zn -1.28 -0.47 2.07; Ga -2.34 1.51 0.08; O 2.24 1.25 1.16; O -1.47 -2.23 0.92; O 0.56 -1.33 2.49; O -3.02 -0.15 0.47; O -1.91 -1.59 -1.99; Zn 1.95 -0.01 2.60; Ga -2.76 -1.75 -0.39; O 1.92 1.15 -2.42; O -2.12 2.30 -1.53", "formation_energy_eV": {"r²SCAN": -0.64, "HSE06": -0.42, "DD-PBE0": 0.07, "HISS": -0.13, "HSE06, relaxed": -0.41}}, {"site": "O 116 (Ga2Zn)", "its_metals_in_the_perfect_film_(and_how_many_O_each_has)": "Ga at 1.80 Å (4 O), Zn at 1.98 Å (4 O), Ga at 2.02 Å (5 O)", "hydrogen_is": "a hydroxyl", "hydrogen": [{"nearest_O_Å": 0.97, "next_O_Å": 2.42, "between_those_O_Å": 3.13, "nearest_O's_metals": "Ga at 1.88 Å (5 O), Zn at 2.12 Å (4 O)", "Bader_charge_e": 0.61}], "H's_wavenumbers_cm⁻¹": [3685, 955, 532], "film's_change": {"furthest_move": "O by 0.63 Å", "move_over_0.5_Å": "2 O", "bonds_broken": "1 Ga–O"}, "atoms_within_3.5_Å_xyz": "H 0.00 0.00 0.00; O 0.65 -0.72 -0.07; O 0.24 2.34 -0.57; Ga 2.04 -0.61 1.19; O -1.65 -0.21 1.94; Zn 1.21 -1.28 -2.04; Ga 1.73 1.68 -1.41; Zn -0.63 -1.95 1.91; O 1.15 0.52 -2.73; O 2.85 0.98 -0.10; O -1.27 -2.77 0.26; O 1.20 -1.58 2.67; O -2.22 -0.77 -2.38; Ga -2.43 -2.08 -1.10; Zn -1.57 2.84 -1.25", "formation_energy_eV": {"r²SCAN": -0.58, "HSE06": -0.32, "DD-PBE0": 0.19, "HISS": 0.01, "HSE06, relaxed": -0.3}}], "lowest_H⁻_at_charge_−1,_from_153_starts": [{"hydrogen_is": "H on metal", "hydrogen": [{"nearest_O_Å": 2.403, "its_metals": "Ga at 1.57 Å (3 O), Zn at 1.97 Å (4 O)", "Bader_charge_e": -0.43}], "H's_wavenumbers_cm⁻¹": [1906, 704, 663], "film's_change": {"furthest_move": "Ga by 0.90 Å", "move_over_0.5_Å": "1 Ga", "bonds_broken": "1 Ga–O"}, "atoms_within_3.5_Å_xyz": "H 0.00 0.00 0.00; Ga -0.89 -1.11 -0.65; Zn 1.13 0.42 1.56; O -0.63 1.55 1.73; O 2.43 -0.56 0.32; O -0.22 -1.25 -2.37; O -2.58 -0.44 -0.96; O -1.19 -2.48 0.55; Zn 2.79 0.67 -1.09; O 1.66 2.41 -1.06; Zn -2.70 1.49 -0.97; Ga -2.35 0.90 2.04; O -1.34 2.85 -0.84; O 1.05 -0.82 3.03; Ga 0.70 0.07 -3.33; O -0.45 1.50 -3.08; Ga 0.13 2.89 -1.94; Ga -1.11 3.18 0.96", "formation_energy_eV": {"r²SCAN": 0.61, "HSE06": 0.43, "DD-PBE0": -0.09, "HISS": 0.03, "HSE06, relaxed": 0.41}}, {"hydrogen_is": "H on metal", "hydrogen": [{"nearest_O_Å": 2.679, "its_metals": "Zn at 1.65 Å (4 O), Zn at 1.82 Å (4 O)", "Bader_charge_e": -0.45}], "H's_wavenumbers_cm⁻¹": [1549, 787, 647], "film's_change": {"furthest_move": "Zn by 0.33 Å"}, "atoms_within_3.5_Å_xyz": "H 0.00 0.00 0.00; Zn -0.66 -1.37 -0.65; Zn 1.14 1.40 -0.22; O -0.03 2.59 0.68; O -2.48 -0.45 -1.02; O 2.72 0.03 0.22; O 1.32 -1.93 -1.49; O 1.59 0.90 -2.17; O -0.72 -2.56 1.05; O 1.09 -0.73 2.73; Ga 2.54 -0.58 -1.58; Ga -0.60 -1.56 2.57; Ga 2.46 -1.20 1.54; O -1.14 2.10 -2.05; Ga -2.59 1.39 -1.16; O -1.86 -0.30 2.87; Ga 0.15 1.38 -3.20; O -2.88 1.87 0.60", "formation_energy_eV": {"r²SCAN": 0.64, "HSE06": 0.5, "DD-PBE0": -0.01, "HISS": 0.22, "HSE06, relaxed": 0.48}}], "level_(+1/−1)_with_H⁻_alone_at_−1,_from_the_conduction_edge_eV": {"r²SCAN": 0.62, "HSE06": 0.43, "DD-PBE0": -0.08, "HISS": 0.08, "HSE06, relaxed": 0.41}, "methods_agree_on_its_sign": false, "lowest_hydroxyls_beside_two_trapped_electrons_at_charge_−1,_from_371_starts": [{"hydrogen_is": "a hydroxyl", "hydrogen": [{"nearest_O_Å": 0.97, "next_O_Å": 2.51, "between_those_O_Å": 3.35, "nearest_O's_metals": "Ga at 1.95 Å (3 O), Zn at 2.05 Å (4 O)", "Bader_charge_e": 0.59}], "trapped_electrons": {"of_the_highest_filled_level": "Ga with 3 O has 24% (and gains 0.76 e), Zn with 2 O has 18% (and gains 0.43 e)", "closest_of_those_metals": "Ga–Zn at 2.35 Å, against 3.40 in the perfect film"}, "H's_wavenumbers_cm⁻¹": [3682, 899, 590], "film's_change": {"furthest_move": "O by 2.57 Å", "move_over_0.5_Å": "8 O, 2 Zn and 1 Ga", "bonds_broken": "4 Ga–O and 6 Zn–O", "bonds_made": "6 Ga–O and 4 Zn–O"}, "atoms_within_3.5_Å_xyz": "H 0.00 0.00 0.00; O 0.46 -0.84 -0.12; O -0.14 2.38 -0.79; Ga 1.95 -1.15 1.11; Zn 0.98 -1.26 -2.05; Zn -1.04 -1.93 1.57; Ga 1.35 1.72 -1.66; O -2.12 -0.20 1.74; O 2.60 1.03 -0.49; O 0.71 0.49 -2.90; O 2.14 0.44 2.21; O 0.75 -1.72 2.54; O -1.78 -2.67 -0.05", "formation_energy_eV": {"r²SCAN": 0.43, "HSE06": 0.19, "DD-PBE0": -0.28, "HISS": 0.04, "HSE06, relaxed": 0.17}, "notes": ["The film doesn't go back once this form is undone, but in r²SCAN stays 1.95 eV over where it began, which could hide a gain of its own."]}, {"hydrogen_is": "a hydroxyl", "hydrogen": [{"nearest_O_Å": 0.974, "next_O_Å": 2.05, "between_those_O_Å": 2.68, "nearest_O's_metals": "Zn at 1.96 Å (4 O), Ga at 2.11 Å (5 O), Zn at 2.27 Å (5 O)", "Bader_charge_e": 0.6}], "trapped_electrons": {"of_the_highest_filled_level": "Ga with 3 O has 19% (and gains 0.59 e), Ga with 3 O has 19% (and gains 0.60 e)", "closest_of_those_metals": "Ga–Ga at 2.46 Å, against 3.04 in the perfect film"}, "H's_wavenumbers_cm⁻¹": [3588, 919, 793], "film's_change": {"furthest_move": "O by 2.93 Å", "move_over_0.5_Å": "1 O", "bonds_broken": "2 Ga–O", "bonds_made": "1 Ga–O and 1 Zn–O"}, "atoms_within_3.5_Å_xyz": "H 0.00 0.00 0.00; O 0.57 -0.78 -0.12; O 0.79 1.89 -0.05; Zn 2.08 0.73 -0.89; O -2.09 1.18 -0.15; Zn -0.21 -2.12 -1.32; Ga 0.26 -1.97 1.60; O -1.12 -0.91 2.14; Ga -1.88 0.77 -1.94; O -1.79 -1.08 -1.89; Zn -2.74 -0.27 1.08; Zn 1.03 2.17 1.84; O -0.40 1.47 -2.78; O 1.96 -1.42 2.16; O -0.08 -3.29 0.35", "formation_energy_eV": {"r²SCAN": 0.68, "HSE06": 0.5, "DD-PBE0": 0.04, "HISS": 0.36, "HSE06, relaxed": 0.47}, "notes": ["The film doesn't go back once this form is undone, but in r²SCAN stays 0.30 eV over where it began, which could hide a gain of its own."]}, {"hydrogen_is": "a hydroxyl", "hydrogen": [{"nearest_O_Å": 0.984, "next_O_Å": 1.78, "between_those_O_Å": 2.73, "nearest_O's_metals": "Ga at 1.88 Å (4 O), Zn at 1.99 Å (4 O)", "Bader_charge_e": 0.61}], "trapped_electrons": {"of_the_highest_filled_level": "Ga with 3 O has 24% (and gains 0.74 e), Zn with 2 O has 21% (and gains 0.46 e)", "closest_of_those_metals": "Ga–Zn at 2.41 Å, against 3.19 in the perfect film"}, "H's_wavenumbers_cm⁻¹": [3312, 1100, 769], "film's_change": {"furthest_move": "O by 1.89 Å", "move_over_0.5_Å": "2 O, 1 Ga and 1 Zn", "bonds_broken": "2 Ga–O and 2 Zn–O", "bonds_made": "1 Ga–O and 1 Zn–O"}, "atoms_within_3.5_Å_xyz": "H 0.00 0.00 0.00; O -0.27 -0.78 0.54; O 0.81 1.50 -0.50; Zn 0.17 -0.19 2.39; Ga -1.53 -1.97 -0.19; Ga -0.66 2.09 -1.40; Zn 2.43 -0.81 -0.52; O -1.17 0.64 -2.51; O -0.87 -2.06 -1.88; Ga 0.06 -0.72 -2.83; O -2.10 2.03 -0.26; O -1.52 0.87 2.46; Zn 1.17 2.54 1.26; O 1.79 -0.89 -2.39; O 1.64 1.15 2.62; Ga -1.91 2.44 1.53; O -3.22 -1.26 -0.37", "formation_energy_eV": {"r²SCAN": 0.66, "HSE06": 0.47, "DD-PBE0": 0.0, "HISS": 0.24, "HSE06, relaxed": 0.45}}], "that_level_with_the_lower_of_H⁻_and_a_hydroxyl_beside_two_trapped_electrons_eV": {"r²SCAN": 0.53, "HSE06": 0.31, "DD-PBE0": -0.18, "HISS": 0.08, "HSE06, relaxed": 0.29}, "methods_agree_on_that_one's_sign": false, "notes": ["The defect was undone at 52 minima of charge +1, and the film gained under 0.05 eV at each."], "run_times": ["rough r²SCAN relaxations of a search, in our DFT code, 171 runs (162 to 163 atoms): 56 to 2,776 s each on 4 vCPUs (AMD EPYC, Intel Xeon).", "r²SCAN single points at the search's sites, with the search for lower states, in our DFT code (163 atoms): 92 s on one H100.", "r²SCAN single points at the search's sites, with the search for lower states, in our DFT code, 3 runs (163 atoms): 1,927 to 5,576 s each on 8 vCPUs (AMD EPYC, Intel Xeon).", "r²SCAN relaxation and single point, in our DFT code, 13 runs (162 to 163 atoms): 129 to 576 s each on 8 vCPUs (AMD EPYC, Intel Xeon).", "single points in HSE06, DD-PBE0, HISS, with the search for lower states, in our DFT code, 10 runs (162 to 163 atoms): 39 to 62 s each on one H100.", "HSE06 relaxation and single point, in our DFT code, 4 runs (162 to 163 atoms): 20 to 32 s each on one H100.", "single points in r²SCAN, HSE06, DD-PBE0, HISS, with the search for lower states, in our DFT code (162 atoms): 131 s on one H100.", "single points in HSE06, with the search for lower states, in our DFT code (162 atoms): 38 s on one H100.", "single points in HSE06, DD-PBE0, HISS, with the search for lower states, in our DFT code, 12 runs (163 atoms): 541 to 1,722 s each on 16 vCPUs (AMD EPYC, AMD EPYC 9755, Intel Xeon).", "HSE06 relaxation and single point, in our DFT code, 7 runs (163 atoms): 401 to 783 s each on 16 vCPUs (AMD EPYC, AMD EPYC 9755, Intel Xeon).", "the whole cell's rough r²SCAN force constants, by finite differences, in our DFT code, 15 runs (163 atoms): 117 to 173 s each on one H100.", "r²SCAN saddle search and single point, in our DFT code, 11 runs (163 atoms): 156 to 805 s each on 8 vCPUs (AMD EPYC, Intel Xeon).", "HSE06 saddle search and single point, in our DFT code, 5 runs (163 atoms): 533 to 1,092 s each on 16 vCPUs (AMD EPYC).", "HSE06 saddle search and single point, in our DFT code, 6 runs (163 atoms): 27 to 39 s each on one H100.", "the whole cell's rough r²SCAN force constants, by finite differences, in our DFT code (163 atoms): 6,527 s on 4 vCPUs (AMD EPYC).", "the molecule H₂ in each method, in our DFT code (2 atoms): 50 s on one H200.", "r²SCAN force constants by finite differences, in our DFT code, 10 runs (163 atoms): 237 to 786 s each on 8 vCPUs (AMD EPYC, AMD EPYC 9755, Intel Xeon)."]}